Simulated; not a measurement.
{"formula": "SrMnHf2N4", "space_group": "Cmcm", "property": "band gap", "method": {"name": "HSE06, without phonons or spin–orbit coupling", "program": "dft", "known_error": "In our tests on 44 magnetic insulators of 3d metals, HSE06 missed the measured gap, mostly an edge of absorption, by 0.7 eV on average, and was usually too wide."}, "notes": ["Whether the gap is direct is judged in the zone of the magnetic cell, which is twice as large as the crystal's primitive cell and folds its bands.", "HSE06 can hold up moments and open a false gap in a compound that is really a metal, as many with one d electron or a mixed valence are.", "The remaining notes are on the crystal's structure and ground state.", "r²SCAN can give a metal moments that are too large, or that the real one lacks, and can choose the wrong order."], "caution": "The crystal's structure or ground state is in some doubt; see the notes after the results.", "structure": {"cell": {"a": 3.28, "b": 11.161, "c": 11.417}, "sites": [["Sr", "4c", 0, 0.1007, 0.25], ["Mn", "4c", 0, 0.832, 0.25], ["Hf", "8f", 0, 0.3663, 0.0481], ["N", "4a", 0, 0, 0], ["N", "4c", 0, 0.4262, 0.25], ["N", "8f", 0, 0.259, 0.603]], "relaxed_in": "r²SCAN", "starting_structure": "a calculated one from the Alexandria database"}, "values": {"band_gap_eV": 0.5, "gap_type": "indirect", "least_direct_gap_eV": 0.84}, "ground_state": {"method": "r²SCAN", "program": "dft", "energy_above_hull_meV_per_atom": 24, "band_gap_eV": 0.0, "band_gap_with_spin_orbit_eV": 0.0, "magnetic_order": "antiferromagnetic"}, "notes_on_the_results": {"notes": ["The structure was relaxed as a metal's, since r²SCAN leaves it no gap.", "The remaining notes are on the crystal's structure and ground state.", "The ground state's bands, in r²SCAN, touch or overlap only slightly, and that functional can close a real gap."]}, "run_times": {"this_property": ["HSE06 single point with band energies, 3 runs (32 atoms, 40 k-points, bands at 7 k-points, spin-polarised): 2.9 to 8.1 min each on 32 vCPUs (Intel Xeon), summing to 16 min.", "PBEsol+U single point, 2 runs (32 atoms, 8 k-points, spin-polarised): 36 to 64 s each on 4 vCPUs (Intel Xeon).", "PBEsol+U search for the lowest filling of the orbitals (32 atoms, 8 k-points, spin-polarised, light settings): 50 s on 4 vCPUs (Intel Xeon).", "Together these used 8.5 vCPU-hours."]}}